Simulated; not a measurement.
{"formula": "C10H12CdN4O4", "space_group": "P-1", "property": "point defect", "of": {"defect": "F on O's site", "site": ["O", "2i", 0.133, 0.2934, 0.8931]}, "method": {"name": "HSE06 supercell at one k-point, with the atoms held where r²SCAN+rVV10 left them after a search in PBEsol, and corrected for its size", "program": "VASP 6.6.1, with our DFT code for the band gap and the permittivities, and pydefect 0.10.1 for the correction"}, "notes": ["Charges from +1 to −1 were calculated, in a supercell of 93 atoms whose images lie 9.7 Å apart. There, at one mean-value k-point, away from Γ, VASP relaxed twelve defect structures with PBEsol, and then, with r²SCAN+rVV10, the best at each charge that the defect held. A relaxation stops, often at its first step in the second functional, once it is predicted to gain under 4 meV more in the first or 8 meV in the second, and that gain is counted. One that runs out of steps may have up to 50 meV left. The size correction (after Kumagai and Oba) uses a static permittivity of 3.1 to 4.7 by axis. Of two sites it is on the one that is lowest at a charge of +1, by 0.04 eV in PBEsol. Its other charges were started only there, and on another site its levels may differ.", "Only the nearest neighbours are listed, so longer bonds may be left out.", "The remaining notes are on the crystal's structure and ground state.", "The gap in r²SCAN+rVV10 is typically 20 to 30% too narrow, by our tests."], "caution": "Some of these results are doubtful; see the notes after them.", "structure": {"cell": {"a": 5.011, "b": 6.731, "c": 10.36, "alpha": 74.21, "beta": 84.81, "gamma": 68.72}, "sites": [["Cd", "1a", 0, 0, 0], ["C", "2i", 0.0427, 0.0159, 0.4304], ["C", "2i", 0.0324, 0.0615, 0.669], ["C", "2i", 0.2157, 0.133, 0.3636], ["C", "2i", 0.3647, 0.319, 0.9058], ["C", "2i", 0.456, 0.4723, 0.7907], ["O", "2i", 0.133, 0.2934, 0.8931], ["O", "2i", 0.4786, 0.7725, 0.9891], ["N", "2i", 0.0842, 0.0047, 0.2141], ["N", "2i", 0.2334, 0.1225, 0.2355], ["H", "2i", 0.1632, 0.1607, 0.6626], ["H", "2i", 0.3289, 0.6403, 0.7959], ["H", "2i", 0.3246, 0.2211, 0.3983], ["H", "2i", 0.3483, 0.1813, 0.1542], ["H", "2i", 0.3183, 0.5534, 0.2013], ["H", "2i", 0.5922, 0.5469, 0.3049]], "relaxed_in": "r²SCAN+rVV10", "starting_structure": "a measured one from the Crystallography Open Database"}, "values": {"host_band_gap_eV": 4.93, "stable_charges": [1, -1], "further_charges_may_be_stable": true, "transition_levels": [{"charges": "+1/-1", "above_valence_band_eV": 3.29, "below_conduction_band_eV": 1.64}]}, "ground_state": {"method": "r²SCAN+rVV10", "program": "our DFT code", "energy_above_hull_meV_per_atom": 179, "magnetic_order": "none"}, "notes_on_the_results": {"notes": ["VASP then ran HSE06 on three of the defect's structures and on the perfect cell, with the atoms held. Those are the states that were stable in r²SCAN or might become so, and the hybrid hasn't tested any other charge. The valence-band top is the perfect cell's highest level, moved by r²SCAN's step from its k-point to the true top, and the gap of 4.9 eV is HSE06's by our DFT code.", "As the Fermi level rises through the gap, the defect's charge goes from +1 to −1. (+1/−1) lies 3.29 eV above the valence-band top and 1.64 eV below the conduction-band bottom. It takes more than one electron at once, but there the charge 0 lies 0.04 eV higher, so near that a negative U isn't shown.", "Counting from the valence-band top, the study from r²SCAN+rVV10's energies, in the same gap, has (+1/0) at 3.08 eV; (0/−1) at 3.19 eV.", "At a charge of +1, it has 1 C at 1.38 Å, where O had 1 C at 1.26 Å, and lies 0.4 Å off the site, and 3 H atoms have moved 1.6 to 1.8 Å off their sites. At a charge of −1, it has 1 C at 1.47 Å, where O had 1 C at 1.26 Å, and lies 1.6 Å off the site, and one H atom has moved 2.2 Å off its site.", "At a charge of −1 at least one starting structure didn't settle, or rearranged the whole cell, and is left out.", "HSE06 often makes so wide a gap too narrow, by a few tenths of an eV or, in the widest, by over 2 eV, so levels may lie further from one edge or both than is given, and one just inside the true gap may be missed.", "The remaining notes are on the crystal's structure and ground state.", "Its volume ends 7% smaller and its cell's b ends 7% shorter than in the measured structure from which it began. The calculation leaves out thermal and zero-point expansion."], "on_the_method": {"known_error": "Twenty donors' levels were 0.13 eV from measured ones on average, but the eight deeper than 0.1 eV were 0.3 off and the worst 1.2."}}, "run_times": {"this_property": ["Our DFT code, r²SCAN single point (31 atoms, 30 k-points): 12 s on 4 vCPUs (AMD EPYC).", "Our DFT code, r²SCAN single point (31 atoms, 144 k-points): 13 s on 16 vCPUs (AMD EPYC).", "Our DFT code, r²SCAN single point with band energies, 2 runs (31 atoms, 30 k-points): 7 s (bands at 29 k-points) and 16 s (bands at 129 k-points) on 16 vCPUs (AMD EPYC).", "Our DFT code, HSE06 single point with band energies (31 atoms, 24 k-points, bands at 1 k-point): 2.2 min on 16 vCPUs (Intel Xeon).", "Our DFT code, r²SCAN single point with band energies (31 atoms, 72 k-points, bands at 4 k-points): 10 s on 16 vCPUs (Intel Xeon).", "Our DFT code, r²SCAN DFPT Γ-point phonons, permittivity and Born charges with their ground state (31 atoms, 30 k-points, further k-points of its own for the field's response): 81 s on 16 vCPUs (Intel Xeon).", "pydefect, finite-size charge corrections, 17 runs: 2 to 3 s each on 4 vCPUs, summing to 39 s.", "Its runs, timed or not, include those on the perfect crystal, and the semilocal search for the defect's structures."]}}